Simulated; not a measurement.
{"formula": "La3CoGa2O9", "space_group": "P-3m1", "property": "band gap", "method": {"name": "HSE06, without phonons or spin–orbit coupling, but for the values that name the coupling", "program": "dft", "known_error": "In our tests on eight compounds of Cr, Fe, Co or Ni without moments, HSE06's gap was always wider than the measured one, by 0.5 to 2.3 eV, about as much as it lay above plain r²SCAN's."}, "notes": ["If this gap lies between the filled and the empty d levels of Co, HSE06 may overstate it, since in pyrite it sets such levels over 1 eV farther apart than GW does (Zhang and Jiang, 2021, Front. Chem. 9, 747972)."], "values": {"band_gap_eV": 4.11, "gap_type": "direct", "valence_top_at": "L", "conduction_bottom_at": "L", "least_direct_gap_eV": 4.11, "band_gap_with_spin_orbit_eV": 4.1}, "structure": {"cell": {"a": 5.44, "c": 6.663}, "sites": [["La", "1a", 0, 0, 0], ["La", "2d", "1/3", "2/3", 0.3393], ["Co", "1b", 0, 0, 0.5], ["Ga", "2d", "1/3", "2/3", 0.8335], ["O", "3e", 0.5, 0, 0], ["O", "6i", 0.1649, 0.8351, 0.6637]], "relaxed_in": "r²SCAN+U (U = 2.3 eV on Co)", "starting_structure": "a calculated one from the Alexandria database"}, "ground_state": {"method": "r²SCAN+U", "program": "dft", "energy_above_hull_meV_per_atom": 26, "band_gap_eV": 2.79, "magnetic_order": "none"}, "notes_on_the_results": {"notes": ["The gap with spin–orbit coupling is HSE06's, less the 0.01 eV that the coupling takes from the gap in r²SCAN on this structure."]}, "run_times": {"this_property": ["HSE06 single point with band energies (15 atoms, 72 k-points, bands at 1 k-point): 25 s on 16 vCPUs (Intel Xeon).", "r²SCAN single point, 2 runs (15 atoms): 12 s (72 k-points) and 17 s (288 k-points) on 4 vCPUs (Intel Xeon).", "r²SCAN single point with band energies, 3 runs (15 atoms, 72 k-points): from 16 s (bands at 30 k-points) to 35 s (bands at 78 k-points) on 4 vCPUs (Intel Xeon), summing to 74 s.", "r²SCAN+SOC single point with band energies (15 atoms, 72 k-points, with a search for the band edges over many further k-points): 16 s on 16 vCPUs (Intel Xeon).", "Together these used 18 vCPU-minutes.", "Of these, the runs added for a hybrid functional (methods run: HSE06) used 6.7 vCPU-minutes.", "Of these, the runs added for a study of the band edges with spin–orbit coupling (methods run: r²SCAN, r²SCAN+SOC) used 11 vCPU-minutes.", "A calculation may also rest on runs that weren't added for it."]}}